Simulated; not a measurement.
{"series": "Responses to fields and strains: AlN with 8 Zn on cation sites and 8 X on cation sites, in a cell of 48 formula units, as a film at -1% strain", "what_changes": "the element X", "about": "These values are gathered from the members' own records, and the series may have further members that aren't given here. A pair of members is compared in the methods that have both. The methods disagree on it if two put it in opposite orders, each by more than any stated margin, and it's otherwise too close to tell if one is within that margin. Signs are counted likewise. A percentage is null where the mean size is within the margin. Agreement between methods doesn't show that they're right.", "quantities": [{"quantity": "the wurtzite phase's static permittivity along c", "methods_and_checks": ["DFT, for one domain at 0 K, from structures that the learned potential PET-MAD proposed. Each functional has its own relaxations. Against measurements, the static permittivity of stress-free cells in r²SCAN+rVV10 had errors of −35 to +15% (9 values) in AlN and its alloys."], "members": [{"member": "Ti", "r²SCAN+rVV10": 11.84, "r²SCAN": 11.9, "PBEsol": 12.76, "LDA": 12.46}, {"member": "Zr", "r²SCAN+rVV10": 13.32, "r²SCAN": 13.43, "PBEsol": 14.37, "LDA": 13.99}, {"member": "Hf", "r²SCAN+rVV10": 12.44, "r²SCAN": 12.48, "PBEsol": 13.36, "LDA": 13.08}, {"member": "Si", "r²SCAN+rVV10": 9.53, "r²SCAN": 9.58, "PBEsol": 10.18, "LDA": 9.88}], "agreement": {"margin": 0.05, "all methods": {"on_each_member's_sign": {"agree": 4, "disagree": 0}, "on_each_pair's_order": {"agree": 6, "disagree": 0}}, "r²SCAN against r²SCAN+rVV10": {"on_each_member's_sign": {"agree": 4, "disagree": 0}, "on_each_pair's_order": {"agree": 6, "disagree": 0}, "mean_difference": 0.065, "mean_absolute_difference_as_percent_of_the_mean_size": 0.6, "mean_absolute_difference_in_changes_between_members_as_percent_of_their_mean_size": 1.8}, "PBEsol against r²SCAN+rVV10": {"on_each_member's_sign": {"agree": 4, "disagree": 0}, "on_each_pair's_order": {"agree": 6, "disagree": 0}, "mean_difference": 0.885, "mean_absolute_difference_as_percent_of_the_mean_size": 7.5, "mean_absolute_difference_in_changes_between_members_as_percent_of_their_mean_size": 10.0}, "LDA against r²SCAN+rVV10": {"on_each_member's_sign": {"agree": 4, "disagree": 0}, "on_each_pair's_order": {"agree": 6, "disagree": 0}, "mean_difference": 0.57, "mean_absolute_difference_as_percent_of_the_mean_size": 4.8, "mean_absolute_difference_in_changes_between_members_as_percent_of_their_mean_size": 8.2}}}, {"quantity": "the wurtzite phase's e33, in C/m²", "methods_and_checks": ["DFT, for one domain at 0 K, from structures that the learned potential PET-MAD proposed. Each functional has its own relaxations. Against measurements, the constants e of stress-free cells in r²SCAN+rVV10 had errors of −13 to +24% (14 values) in AlN and its alloys."], "members": [{"member": "Ti", "r²SCAN+rVV10": 1.34, "r²SCAN": 1.27, "PBEsol": 1.42, "LDA": 1.52}, {"member": "Zr", "r²SCAN+rVV10": 1.82, "r²SCAN": 1.75, "PBEsol": 1.93, "LDA": 2.02}, {"member": "Hf", "r²SCAN+rVV10": 1.86, "r²SCAN": 1.77, "PBEsol": 1.95, "LDA": 2.04}, {"member": "Si", "r²SCAN+rVV10": 1.03, "r²SCAN": 0.98, "PBEsol": 1.1, "LDA": 1.16}], "agreement": {"margin": 0.015, "all methods": {"on_each_member's_sign": {"agree": 4, "disagree": 0}, "on_each_pair's_order": {"agree": 6, "disagree": 0}}, "r²SCAN against r²SCAN+rVV10": {"on_each_member's_sign": {"agree": 4, "disagree": 0}, "on_each_pair's_order": {"agree": 6, "disagree": 0}, "mean_difference": -0.07, "mean_absolute_difference_as_percent_of_the_mean_size": 4.6, "mean_absolute_difference_in_changes_between_members_as_percent_of_their_mean_size": 4.0}, "PBEsol against r²SCAN+rVV10": {"on_each_member's_sign": {"agree": 4, "disagree": 0}, "on_each_pair's_order": {"agree": 6, "disagree": 0}, "mean_difference": 0.0875, "mean_absolute_difference_as_percent_of_the_mean_size": 5.8, "mean_absolute_difference_in_changes_between_members_as_percent_of_their_mean_size": 4.4}, "LDA against r²SCAN+rVV10": {"on_each_member's_sign": {"agree": 4, "disagree": 0}, "on_each_pair's_order": {"agree": 6, "disagree": 0}, "mean_difference": 0.172, "mean_absolute_difference_as_percent_of_the_mean_size": 11.4, "mean_absolute_difference_in_changes_between_members_as_percent_of_their_mean_size": 7.1}}}, {"quantity": "the wurtzite phase's d33 with its plane clamped, in pm/V", "methods_and_checks": ["DFT, for one domain at 0 K, from structures that the learned potential PET-MAD proposed. Each functional has its own relaxations. Against measurements, the constants d of stress-free cells in r²SCAN+rVV10 had errors of −22 to +28% (9 values) in AlN and its alloys."], "members": [{"member": "Ti", "r²SCAN+rVV10": 4.13, "r²SCAN": 3.91, "PBEsol": 4.69, "LDA": 4.79}, {"member": "Zr", "r²SCAN+rVV10": 6.27, "r²SCAN": 6.06, "PBEsol": 7.26, "LDA": 7.21}, {"member": "Hf", "r²SCAN+rVV10": 6.41, "r²SCAN": 6.15, "PBEsol": 7.3, "LDA": 7.28}, {"member": "Si", "r²SCAN+rVV10": 2.49, "r²SCAN": 2.38, "PBEsol": 2.83, "LDA": 2.83}], "agreement": {"margin": 0.05, "all methods": {"on_each_member's_sign": {"agree": 4, "disagree": 0}, "on_each_pair's_order": {"agree": 5, "disagree": 0, "too_close_to_tell": 1}}, "r²SCAN against r²SCAN+rVV10": {"on_each_member's_sign": {"agree": 4, "disagree": 0}, "on_each_pair's_order": {"agree": 6, "disagree": 0}, "mean_difference": -0.2, "mean_absolute_difference_as_percent_of_the_mean_size": 4.1, "mean_absolute_difference_in_changes_between_members_as_percent_of_their_mean_size": 3.3}, "PBEsol against r²SCAN+rVV10": {"on_each_member's_sign": {"agree": 4, "disagree": 0}, "on_each_pair's_order": {"agree": 5, "disagree": 0, "too_close_to_tell": 1}, "mean_difference": 0.695, "mean_absolute_difference_as_percent_of_the_mean_size": 14.4, "mean_absolute_difference_in_changes_between_members_as_percent_of_their_mean_size": 16.4}, "LDA against r²SCAN+rVV10": {"on_each_member's_sign": {"agree": 4, "disagree": 0}, "on_each_pair's_order": {"agree": 6, "disagree": 0}, "mean_difference": 0.703, "mean_absolute_difference_as_percent_of_the_mean_size": 14.6, "mean_absolute_difference_in_changes_between_members_as_percent_of_their_mean_size": 14.5}}}, {"quantity": "the wurtzite phase's thickness coupling kt², in %", "methods_and_checks": ["DFT, for one domain at 0 K, from structures that the learned potential PET-MAD proposed. Each functional has its own relaxations. Against measurements, the coupling of stress-free cells in r²SCAN+rVV10 had errors of −4 to +94% (7 values) in AlN and its alloys."], "members": [{"member": "Ti", "r²SCAN+rVV10": 5.0, "r²SCAN": 4.5, "PBEsol": 5.6, "LDA": 6.2}, {"member": "Zr", "r²SCAN+rVV10": 8.8, "r²SCAN": 8.2, "PBEsol": 9.9, "LDA": 10.5}, {"member": "Hf", "r²SCAN+rVV10": 9.7, "r²SCAN": 9.0, "PBEsol": 10.7, "LDA": 11.4}, {"member": "Si", "r²SCAN+rVV10": 3.0, "r²SCAN": 2.7, "PBEsol": 3.3, "LDA": 3.6}], "agreement": {"margin": 0.15, "all methods": {"on_each_member's_sign": {"agree": 4, "disagree": 0}, "on_each_pair's_order": {"agree": 6, "disagree": 0}}, "r²SCAN against r²SCAN+rVV10": {"on_each_member's_sign": {"agree": 4, "disagree": 0}, "on_each_pair's_order": {"agree": 6, "disagree": 0}, "mean_difference": -0.525, "mean_absolute_difference_as_percent_of_the_mean_size": 7.9, "mean_absolute_difference_in_changes_between_members_as_percent_of_their_mean_size": 5.4}, "PBEsol against r²SCAN+rVV10": {"on_each_member's_sign": {"agree": 4, "disagree": 0}, "on_each_pair's_order": {"agree": 6, "disagree": 0}, "mean_difference": 0.75, "mean_absolute_difference_as_percent_of_the_mean_size": 11.3, "mean_absolute_difference_in_changes_between_members_as_percent_of_their_mean_size": 11.7}, "LDA against r²SCAN+rVV10": {"on_each_member's_sign": {"agree": 4, "disagree": 0}, "on_each_pair's_order": {"agree": 6, "disagree": 0}, "mean_difference": 1.3, "mean_absolute_difference_as_percent_of_the_mean_size": 19.6, "mean_absolute_difference_in_changes_between_members_as_percent_of_their_mean_size": 15.9}}}, {"quantity": "the wurtzite phase's C33, in GPa", "methods_and_checks": ["DFT, for one domain at 0 K, from structures that the learned potential PET-MAD proposed. Each functional has its own relaxations. Against measurements, the stiffness of stress-free cells in r²SCAN+rVV10 had errors of −16 to +14% (19 values) in AlN and its alloys."], "members": [{"member": "Ti", "r²SCAN+rVV10": 326.0, "r²SCAN": 325.0, "PBEsol": 303.0, "LDA": 316.0}, {"member": "Zr", "r²SCAN+rVV10": 290.0, "r²SCAN": 289.0, "PBEsol": 266.0, "LDA": 280.0}, {"member": "Hf", "r²SCAN+rVV10": 290.0, "r²SCAN": 289.0, "PBEsol": 267.0, "LDA": 281.0}, {"member": "Si", "r²SCAN+rVV10": 415.0, "r²SCAN": 412.0, "PBEsol": 388.0, "LDA": 410.0}], "agreement": {"margin": 1.5, "all methods": {"on_each_member's_sign": {"agree": 4, "disagree": 0}, "on_each_pair's_order": {"agree": 5, "disagree": 0, "too_close_to_tell": 1}}, "r²SCAN against r²SCAN+rVV10": {"on_each_member's_sign": {"agree": 4, "disagree": 0}, "on_each_pair's_order": {"agree": 5, "disagree": 0, "too_close_to_tell": 1}, "mean_difference": -1.5, "mean_absolute_difference_as_percent_of_the_mean_size": 0.5, "mean_absolute_difference_in_changes_between_members_as_percent_of_their_mean_size": 1.5}, "PBEsol against r²SCAN+rVV10": {"on_each_member's_sign": {"agree": 4, "disagree": 0}, "on_each_pair's_order": {"agree": 5, "disagree": 0, "too_close_to_tell": 1}, "mean_difference": -24.2, "mean_absolute_difference_as_percent_of_the_mean_size": 7.3, "mean_absolute_difference_in_changes_between_members_as_percent_of_their_mean_size": 3.2}, "LDA against r²SCAN+rVV10": {"on_each_member's_sign": {"agree": 4, "disagree": 0}, "on_each_pair's_order": {"agree": 5, "disagree": 0, "too_close_to_tell": 1}, "mean_difference": -8.5, "mean_absolute_difference_as_percent_of_the_mean_size": 2.6, "mean_absolute_difference_in_changes_between_members_as_percent_of_their_mean_size": 3.9}}}]}